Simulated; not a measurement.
{"formula": "Pd2PtAg", "space_group": "R-3m", "property": "Bader charges", "method": {"name": "r²SCAN, with Bader's analysis of the density", "program": "our DFT code", "known_error": "In our tests on over 100 crystals, our DFT code's and VASP's mean charges of an element differed by 0.01 e in the median, and by about 0.3 e at most, in perchlorates, where our DFT code's match a calculation with all the electrons."}, "notes": ["A Bader charge is not an oxidation state: in a salt it's usually smaller, and in an alloy it also counts how the atoms share the space.", "Our own script averages the atoms' charges, and gives any maximum of the density on a bond between two like atoms of a non-metal or metalloid to those atoms.", "Electrons between the atoms, as in an electride, count as an atom's unless the density has a maximum there.", "The values leave out spin–orbit coupling."], "caution": "The crystal's structure or ground state is in some doubt; see the notes after the results.", "structure": {"cell": {"a": 2.78, "c": 27.759}, "sites": [["Pd", "6c", 0, 0, 0.2509], ["Pt", "3a", 0, 0, 0], ["Ag", "3b", 0, 0, 0.5]], "relaxed_in": "r²SCAN", "starting_structure": "a calculated one from the Alexandria database"}, "values": {"mean_charges_e": {"Pd": -0.01, "Pt": -0.1, "Ag": 0.11}, "mean_basin_volumes_Å3": {"Pd": 15.2, "Pt": 16.3, "Ag": 15.3}}, "ground_state": {"method": "r²SCAN", "program": "our DFT code", "energy_above_hull_meV_per_atom": 31, "magnetic_order": "ferromagnetic", "kind_of_order_is_decided_in_this_method": false}, "notes_on_the_results": {"notes": ["The remaining notes are on the crystal's structure and ground state.", "The crystal lies 31 meV per atom above another structure of this formula, one from OQMD in space group Cmmm.", "The magnetic order is undecided, since the lowest states are too close to rank with confidence. DFT often gives a metal weak moments that the real one lacks, so this one's may not be real.", "Spin–orbit coupling takes the ground state's largest spin moment from 0.25 to 0.17 μB."]}, "run_times": {"this_property": ["Our DFT code, r²SCAN single point with Bader charges (4 atoms, 3,456 k-points, spin-polarised): 33 s on 16 vCPUs (Intel Xeon)."]}}